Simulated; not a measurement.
{"formula": "CaVF5", "space_group": "C2/c", "property": "magnetic ground state among collinear orders", "method": {"name": "r²SCAN+U (U = 1 eV on V)", "program": "dft", "known_error": "On oxides and halides with a U in our tests, it told rightly whether a magnet has a net moment or is an antiferromagnet in 158 of 184, missed measured ordered moments by 0.3 μB on average, and gave an order to 10 of 11 that really have none. Its competing phases and elements may have used one too. Put on one zero, their energies agreed within 0.13 meV per atom in nine of ten, but about one magnetic run in fifty ended in another state."}, "notes": ["The moments are spins alone, and a site's is that within a sphere whose radius is about 0.4 of its atom's shortest bond.", "In our tests on five chlorides and bromides, the gap in r²SCAN with a U was up to 1.5 eV too narrow. We have tested no fluoride, whose gap may be several eV too narrow."], "caution": "Some of these results are doubtful; see the notes after them.", "structure": {"cell": {"a": 9.045, "b": 6.463, "c": 7.686, "beta": 115.29}, "sites": [["Ca", "4e", 0, 0.4536, 0.25], ["V", "4a", 0, 0, 0], ["F", "4e", 0, 0.0875, 0.25], ["F", "8f", 0.0119, 0.2956, 0.9686], ["F", "8f", 0.2304, 0.02, 0.6193]], "relaxed_in": "r²SCAN+U (U = 1 eV on V)", "starting_structure": "a calculated one from the Materials Project"}, "values": {"magnetic_order": "antiferromagnetic", "kind_of_order_is_decided_in_this_method": true, "net_moment_μB_per_formula_unit": 0.0, "site_moments_μB": {"V": [1.51, -1.51]}, "list_of_orders": [{"order": "the ground state's order (spins opposed in all of the V–V pairs at 3.84 Å, half at 5.55 Å and none at 6.46 Å)", "energy_meV_per_magnetic_atom": -3.2}, {"order": "spins opposed in all of the V–V pairs at 3.84 Å, half at 5.55 Å and all at 6.46 Å", "energy_meV_per_magnetic_atom": -3.1}, {"order": "spins opposed in half of the V–V pairs at 3.84 Å, 1/4 at 5.55 Å and none at 6.46 Å", "energy_meV_per_magnetic_atom": -1.6}, {"order": "spins opposed in half of the V–V pairs at 3.84 Å, 3/4 at 5.55 Å and none at 6.46 Å", "energy_meV_per_magnetic_atom": -1.5}, {"order": "parallel spins", "energy_meV_per_magnetic_atom": 0}]}, "ground_state": {"method": "r²SCAN+U", "program": "dft", "energy_above_hull_meV_per_atom": 0}, "notes_on_the_results": {"notes": ["By their coarse meshes of k-points, the list's energies can be several meV off.", "Spins are opposed in all of the V–V pairs at 3.84 Å and in half at 5.55 Å. The spins form alternating (001) layers, 3.5 Å apart. The pairs that F bridges at over 140° are V–F–V at 3.84 Å (147°), all opposed.", "This is the lowest state found from ten collinear starts. The list's distances and energies, per V, are from rougher runs with fewer k-points, on the structure relaxed from parallel spins. With the full k-points, and relaxed only where that promised a gain, this state lies 3.2 meV per V below parallel spins. Relaxing this order promised next to no gain, so its structure is the one to which the parallel start relaxed. The list leaves out further states, from −1.5 up.", "The electrons with a U may settle in several states, and this is the lowest that a search found in this cell."]}}